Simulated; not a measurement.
{"formula": "MnCrGeO6", "space_group": "P4_2nm", "property": "refractive index and optical absorption", "method": {"name": "r²SCAN+U by independent particles, moved to HSE06's gap, without excitons, local fields, phonons or spin–orbit coupling", "program": "dft", "known_error": "We have no test on magnets, and in our tests on 54 other crystals with direct gaps over 1.2 eV, it missed the refractive index measured below the gap by 3% on average."}, "notes": ["The onsets share the error of HSE06's gap. In our tests on 44 magnetic insulators of 3d metals, HSE06 missed the measured gap, mostly an edge of absorption, by 0.7 eV on average, and was usually too wide.", "The remaining notes are on the crystal's structure and ground state.", "In our tests on oxides, the gap in r²SCAN with a U missed measured ones by 0.5 eV on average, and was about as often too wide as too narrow.", "r²SCAN+U can choose the wrong magnetic order, or give one to a crystal that really has none."], "caution": "Some of these results are doubtful; see the notes after them.", "values": {"refractive_index_at_long_wavelengths": 2.57, "electronic_permittivity": 6.62, "refractive_index_at_589_nm": 2.94, "refractive_index_at_589_nm_by_polarisation": {"across c": 2.9, "along c": 3.02}, "birefringence_at_long_wavelengths": 0.094, "birefringence_at_589_nm": 0.124, "abbe_number": null, "onset_of_direct_absorption_at_1_per_μm_eV": 2.29, "onset_above_band_gap_eV": 0.11, "onset_of_direct_absorption_at_10_per_μm_eV": 2.33, "direct_absorption_at_589_nm_per_μm": 0, "efficiency_of_an_ideal_solar_cell_0.5_μm_thick_by_direct_absorption_percent": 15.8}, "structure": {"cell": {"a": 4.397, "c": 8.702}, "sites": [["Mn", "2a", 0, 0, 0], ["Cr", "2a", 0, 0, 0.332], ["Ge", "2a", 0, 0, 0.6642], ["O", "4c", 0.1956, 0.1956, 0.8307], ["O", "4c", 0.1959, 0.1959, 0.5004], ["O", "4c", 0.1966, 0.1966, 0.1644]], "relaxed_in": "r²SCAN+U (U = 1.7 eV on Mn and 1 eV on Cr)", "starting_structure": "a calculated one from the Alexandria database"}, "ground_state": {"method": "r²SCAN+U", "program": "dft", "energy_above_hull_meV_per_atom": 21, "magnetic_order": "antiferromagnetic"}, "notes_on_the_results": {"notes": ["Every transition is moved up by 1.33 eV, which makes the least direct gap 2.27 eV, as in HSE06. The band gap in HSE06 is 2.17 eV, and without phonons nothing is absorbed between the two.", "The transition across r²SCAN+U's least direct gap is forbidden or nearly so: its Kane energy 2|p|²/m is under 0.01 eV. The first transition at that point whose mean Kane energy is 1 eV or more lies 2.55 eV higher. But absorption is strong just above that gap, so the transition across the least direct gap doesn't describe the edge.", "The polarisations' onsets lie close together: their spread, from where one reaches 1 per μm to where all do, is 0.01 eV.", "Up to 9 eV, the mean ε₂, smoothed, has peaks of 3.1 at 2.4 eV, 5.2 at 3.2 eV, 7.2 at 4.8 eV and 7.8 at 6.5 eV.", "The mean index doesn't rise from 656 nm to 486, where it is 2.81 and 2.77, so it has no Abbe number.", "Sunlight (AM1.5G) offers 11.1 mA/cm² above the band gap of 2.17 eV, of which a film 500 nm thick on a mirror, with no reflection at its front, absorbs 9.2 by direct transitions. With only the radiative loss of a perfect absorber with that gap, a film's efficiency would be 15.8%. That is as uncertain as the absorption near the edge.", "The shift exceeds the gap that it corrects, so the strength of the absorption near the edge is uncertain. Where that absorption is strong, the index is uncertain too, even at long wavelengths. In a magnet one shift for all transitions is crude, and those within an ion's own shell, which colour many such crystals, are missing."]}, "run_times": {"this_property": ["HSE06 single point with band energies (36 atoms, 32 k-points, bands at 6 k-points, spin-polarised): 4.0 min on 16 vCPUs (AMD EPYC).", "r²SCAN+U single point with independent-particle optics, 2 runs (36 atoms, 144 k-points, spin-polarised): 50 s (1 k-point for the optics, 83 empty bands) and 59 min (124 empty bands) on 16 vCPUs (AMD EPYC).", "Together these used 17 vCPU-hours."]}}